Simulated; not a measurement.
{"formula": "CsAg3Se2", "space_group": "C2/m", "property": "infrared spectrum", "method": {"name": "r²SCAN+rVV10, from the harmonic vibrations at Γ and the Born charges, with the response to a field in r²SCAN", "program": "dft", "known_error": "In our tests of r²SCAN on 200 measured infrared and Raman lines of 41 crystals, half of the frequencies were within 1.6% and nine in ten within 7%, soft ones worst, but no intensity was compared with a measurement."}, "notes": ["By symmetry, the optical modes are 12Ag + 6Bg, seen in Raman spectra alone; and 5Au + 10Bu, seen in infrared spectra alone.", "Only a few kinds of bond are examined in naming a mode's motion, so it may also stretch others.", "The lines are at their harmonic, transverse frequencies. Stability away from Γ wasn't calculated. Intensities are areas, averaged over directions and for a mole of the formula as it's written. A relative one has the largest as 100, and is null where symmetry forbids the line. Brackets give the direction of the field that is absorbed. Only the main shares of the kinetic energy are given.", "The remaining notes are on the crystal's structure and ground state.", "r²SCAN+rVV10 puts Cu's and Ag's filled d levels too high, so such a compound's gap is typically 0.6 to 1.1 eV too narrow, and can close."], "caution": "Some of these results are doubtful; see the notes after them.", "values": {"infrared_active_lines": 15, "strongest_line_cm-1": 96, "its_intensity_km_per_mol": 185, "total_intensity_km_per_mol": 550, "highest_polar_longitudinal_frequency_cm-1": 178, "lines": [{"frequency_cm-1": 15, "symmetry": "Au (∥ b)", "relative_intensity": 16, "raman_active": false, "kinetic_energy": "Ag 81%, Se 17%"}, {"frequency_cm-1": 33, "symmetry": "Bg", "relative_intensity": null, "raman_active": true, "kinetic_energy": "Ag 64%, Se 29%"}, {"frequency_cm-1": 40, "symmetry": "Bu (⊥ b)", "relative_intensity": 0, "raman_active": false, "kinetic_energy": "Ag 97%"}, {"frequency_cm-1": 41, "symmetry": "Ag", "relative_intensity": null, "raman_active": true, "kinetic_energy": "Ag 45%, Cs 28%, Se 26%"}, {"frequency_cm-1": 47, "symmetry": "Bu (⊥ b)", "relative_intensity": 3, "raman_active": false, "kinetic_energy": "Ag 81%"}, {"frequency_cm-1": 48, "symmetry": "Ag", "relative_intensity": null, "raman_active": true, "kinetic_energy": "Ag 89%"}, {"frequency_cm-1": 51, "symmetry": "Bg", "relative_intensity": null, "raman_active": true, "kinetic_energy": "Cs 61%, Ag 23%, Se 16%"}, {"frequency_cm-1": 53, "symmetry": "Au (∥ b)", "relative_intensity": 0, "raman_active": false, "kinetic_energy": "Cs 54%, Ag 33%"}, {"frequency_cm-1": 56, "symmetry": "Ag", "relative_intensity": null, "raman_active": true, "kinetic_energy": "Cs 67%, Ag 28%"}, {"frequency_cm-1": 58, "symmetry": "Bu (⊥ b)", "relative_intensity": 7, "raman_active": false, "kinetic_energy": "Cs 65%, Ag 25%"}, {"frequency_cm-1": 59, "symmetry": "Bg", "relative_intensity": null, "raman_active": true, "kinetic_energy": "Ag 43%, Cs 30%, Se 28%"}, {"frequency_cm-1": 64, "symmetry": "Au (∥ b)", "relative_intensity": 0, "raman_active": false, "kinetic_energy": "Ag 53%, Se 32%"}, {"frequency_cm-1": 65, "symmetry": "Ag", "relative_intensity": null, "raman_active": true, "kinetic_energy": "Ag 61%, Cs 38%"}, {"frequency_cm-1": 74, "symmetry": "Ag", "relative_intensity": null, "raman_active": true, "kinetic_energy": "Ag 51%, Cs 34%"}, {"frequency_cm-1": 74, "symmetry": "Bu (⊥ b)", "relative_intensity": 12, "raman_active": false, "kinetic_energy": "Cs 65%, Ag 32%"}, {"frequency_cm-1": 78, "symmetry": "Ag", "relative_intensity": null, "raman_active": true, "kinetic_energy": "Ag 56%, Se 36%"}, {"frequency_cm-1": 79, "symmetry": "Bu (⊥ b)", "relative_intensity": 10, "raman_active": false, "kinetic_energy": "Ag 74%"}, {"frequency_cm-1": 85, "symmetry": "Bg", "relative_intensity": null, "raman_active": true, "kinetic_energy": "Ag 95%"}, {"frequency_cm-1": 86, "symmetry": "Ag", "relative_intensity": null, "raman_active": true, "kinetic_energy": "Ag 60%, Cs 21%, Se 19%"}, {"frequency_cm-1": 91, "symmetry": "Bu (⊥ b)", "relative_intensity": 5, "raman_active": false, "kinetic_energy": "Ag 51%, Se 47%"}, {"frequency_cm-1": 96, "symmetry": "Au (∥ b)", "relative_intensity": 100, "raman_active": false, "kinetic_energy": "Se 58%, Ag 34%", "motion": "stretches Ag–Se"}, {"frequency_cm-1": 98, "symmetry": "Ag", "relative_intensity": null, "raman_active": true, "kinetic_energy": "Ag 96%"}, {"frequency_cm-1": 111, "symmetry": "Bg", "relative_intensity": null, "raman_active": true, "kinetic_energy": "Se 66%, Ag 32%", "motion": "stretches Ag–Se"}, {"frequency_cm-1": 137, "symmetry": "Bu (⊥ b)", "relative_intensity": 63, "raman_active": false, "kinetic_energy": "Se 59%, Ag 40%", "motion": "stretches Ag–Se"}, {"frequency_cm-1": 142, "symmetry": "Ag", "relative_intensity": null, "raman_active": true, "kinetic_energy": "Se 71%, Ag 28%", "motion": "stretches Ag–Se"}, {"frequency_cm-1": 143, "symmetry": "Bg", "relative_intensity": null, "raman_active": true, "kinetic_energy": "Se 56%, Ag 44%", "motion": "stretches Ag–Se"}, {"frequency_cm-1": 148, "symmetry": "Bu (⊥ b)", "relative_intensity": 67, "raman_active": false, "kinetic_energy": "Se 57%, Ag 42%", "motion": "stretches Ag–Se"}, {"frequency_cm-1": 151, "symmetry": "Au (∥ b)", "relative_intensity": 9, "raman_active": false, "kinetic_energy": "Se 53%, Ag 46%", "motion": "stretches Ag–Se"}, {"frequency_cm-1": 154, "symmetry": "Ag", "relative_intensity": null, "raman_active": true, "kinetic_energy": "Se 86%", "motion": "stretches Ag–Se"}, {"frequency_cm-1": 158, "symmetry": "Bu (⊥ b)", "relative_intensity": 0, "raman_active": false, "kinetic_energy": "Se 91%", "motion": "stretches Ag–Se"}, {"frequency_cm-1": 170, "symmetry": "Ag", "relative_intensity": null, "raman_active": true, "kinetic_energy": "Se 57%, Ag 43%", "motion": "stretches Ag–Se"}, {"frequency_cm-1": 173, "symmetry": "Ag", "relative_intensity": null, "raman_active": true, "kinetic_energy": "Se 72%, Ag 28%", "motion": "stretches Ag–Se"}, {"frequency_cm-1": 175, "symmetry": "Bu (⊥ b)", "relative_intensity": 5, "raman_active": false, "kinetic_energy": "Se 56%, Ag 44%", "motion": "stretches Ag–Se"}]}, "structure": {"cell": {"a": 16.583, "b": 4.377, "c": 9.137, "beta": 112.23}, "sites": [["Cs", "4i", 0.138, 0, 0.0459], ["Ag", "4i", 0.0573, 0, 0.4051], ["Ag", "4i", 0.3112, 0, 0.5573], ["Ag", "4i", 0.4128, 0, 0.3638], ["Se", "4i", 0.1948, 0, 0.6879], ["Se", "4i", 0.4767, 0, 0.776]], "relaxed_in": "r²SCAN+rVV10", "starting_structure": "a measured one from the Crystallography Open Database"}, "ground_state": {"method": "r²SCAN+rVV10", "program": "dft", "energy_above_hull_meV_per_atom": 0, "magnetic_order": "none"}, "notes_on_the_results": {"notes": ["The Born charges, as means over directions and each element's atoms, are 1.48 for Cs, 1.03 for Ag and −2.28 for Se. A line's dipole needn't follow from the mean Born charges, since their principal values run from 1.16 to 2.07 for Cs, from 0.34 to 1.55 for Ag and from −2.97 to −1.89 for Se.", "The polar mode at 15 cm⁻¹ is so soft that a small error in the forces would move it far.", "The lowest vibration at Γ, at 15 cm⁻¹, is too near zero to tell whether the crystal would distort."]}, "run_times": {"this_property": ["r²SCAN+rVV10 finite-difference Γ-point phonons with their ground state, 2 runs (12 atoms): 2.9 min (144 k-points) and 8.9 min (525 k-points) on 16 vCPUs (AMD EPYC).", "r²SCAN DFPT permittivity and Born charges with their ground state (12 atoms, 144 k-points, further k-points of its own for the field's response): 11 s on one H100 GPU.", "Together these used 3.2 vCPU-hours and 11 s of an H100."]}}